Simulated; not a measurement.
{"formula": "Ni2Mn3Fe(PO4)6", "space_group": "P1", "property": "effective masses", "method": {"name": "r²SCAN+U without spin–orbit coupling or phonons, as the bare bands' conductivity masses, averaged over each edge's carriers at 300 K", "program": "The DFT code and BoltzTraP2 26.3.1"}, "notes": ["A carrier's mass is the harmonic mean over directions.", "The distance to the next band is the least at one k-point, among the states within 0.1 eV of the edge.", "A density-of-states mass is that of one band with both spins which would hold as many carriers.", "The moments are held in their order, which a real crystal may have lost at 300 K. Another order, even of nearly the same energy, can halve or double a heavy mass.", "Values are capped at 50 mₑ. A heavier mass is only rough, and the interpolation's noise can make it far too light.", "These masses can depend strongly on the U, and with the same U two codes differed by a quarter in one of our tests. Real carriers in such a crystal may hop as small polarons, which are left out.", "Coordinates of k are in the reciprocal axes of the conventional cell.", "The remaining notes are on the crystal's structure and ground state.", "In our tests on oxides, the gap in r²SCAN with a U missed measured ones by 0.5 eV on average, and was about as often too wide as too narrow.", "r²SCAN+U can choose the wrong magnetic order, or give one to a crystal that really has none.", "With a U, an order of the d orbitals can distort a crystal far more than it really does."], "caution": "Some of these results are doubtful; see the notes after them.", "structure": {"cell": {"a": 8.269, "b": 8.319, "c": 8.399, "alpha": 60.49, "beta": 61.16, "gamma": 61.3}, "sites": [["Ni", "1a", 0, 0, 0], ["Ni", "1a", 0.4984, 0.4989, 0.503], ["Mn", "1a", 0.1348, 0.1431, 0.1468], ["Mn", "1a", 0.6397, 0.643, 0.6435], ["Mn", "1a", 0.8559, 0.8581, 0.8618], ["Fe", "1a", 0.3561, 0.3556, 0.3601], ["P", "1a", 0.0389, 0.7522, 0.4666], ["P", "1a", 0.2482, 0.5439, 0.9581], ["P", "1a", 0.4592, 0.0366, 0.7506], ["P", "1a", 0.5429, 0.9537, 0.251], ["P", "1a", 0.748, 0.4614, 0.0411], ["P", "1a", 0.9473, 0.2515, 0.5517], ["O", "1a", 0.0467, 0.9184, 0.2667], ["O", "1a", 0.0833, 0.7454, 0.9382], ["O", "1a", 0.1104, 0.3106, 0.5176], ["O", "1a", 0.1917, 0.3785, 0.9924], ["O", "1a", 0.2387, 0.5938, 0.4517], ["O", "1a", 0.2603, 0.0422, 0.9061], ["O", "1a", 0.3072, 0.5132, 0.1169], ["O", "1a", 0.3804, 0.9842, 0.1944], ["O", "1a", 0.4094, 0.5669, 0.7561], ["O", "1a", 0.4519, 0.2381, 0.5911], ["O", "1a", 0.5093, 0.8834, 0.6693], ["O", "1a", 0.513, 0.1152, 0.3061], ["O", "1a", 0.5632, 0.7511, 0.4172], ["O", "1a", 0.5899, 0.4503, 0.2394], ["O", "1a", 0.6157, 0.989, 0.8294], ["O", "1a", 0.6735, 0.5089, 0.8834], ["O", "1a", 0.7449, 0.4149, 0.5764], ["O", "1a", 0.7457, 0.932, 0.0882], ["O", "1a", 0.8269, 0.6164, 0.9966], ["O", "1a", 0.8814, 0.6787, 0.5053], ["O", "1a", 0.9091, 0.2615, 0.0497], ["O", "1a", 0.9307, 0.0851, 0.7539], ["O", "1a", 0.9705, 0.1964, 0.3958], ["O", "1a", 0.9942, 0.8223, 0.6248]], "relaxed_in": "r²SCAN+U (U = 2.4 eV on Ni, 1.7 eV on Mn and 2.5 eV on Fe)", "starting_structure": "a calculated one from the Materials Project"}, "values": {"electron_mass_mₑ": 1.3, "electron_masses_by_direction_mₑ": {"at 2° from [11−1]": 0.73, "along [1−11]": 1.2, "along [1−1−1]": "over 50"}, "electron_density_of_states_mass_mₑ": 2.0, "effective_density_of_conduction_states_at_300_K_per_cm3": 7.1e+19, "conduction_bottom_at": "zone-boundary point k = (0, 0.5, 0.5)", "distance_to_the_next_conduction_band_of_its_spin_eV": 0.4, "distance_to_the_conduction_bottom_of_the_other_spin_eV": 0.38, "hole_mass_mₑ": 3.3, "hole_masses_by_direction_mₑ": {"at 6° from [1−1−1]": 1.5, "at 5° from [1−11]": 5.0, "at 2° from [11−1]": 26}, "hole_density_of_states_mass_mₑ": 3.8, "effective_density_of_valence_states_at_300_K_per_cm3": 1.9e+20, "valence_top_at": "zone-boundary point k = (0.5, 0.5, 0.5)", "distance_to_the_next_valence_band_of_its_spin_eV": 0.72, "distance_to_the_valence_top_of_the_other_spin_eV": 0.84}, "ground_state": {"method": "r²SCAN+U", "program": "dft", "energy_above_hull_meV_per_atom": 31, "magnetic_order": "ferrimagnetic", "kind_of_order_is_decided_in_this_method": false}, "notes_on_the_results": {"notes": ["Electrons, whose edge lies at the zone-boundary point k = (0, 0.5, 0.5): 0.73 mₑ at 2° from [11−1], 1.18 along [1−11] and 180 along [1−1−1], with a harmonic mean of 1.35. Their density-of-states mass, that of one band with both spins which would hold as many carriers as all their valleys do, is 2.00 mₑ. At the edge's own wavevector, the next band of its spin lies 0.50 eV higher. Among the states within 0.1 eV of the edge, that vertical distance falls to about 0.40 eV. The other spin's edge lies about 0.38 eV higher.", "The gap of these bands, 0.75 eV, is well under HSE06's, 2.07, but HSE06 can overstate the gaps of such compounds, so either may be the nearer.", "The remaining notes are on the crystal's structure and ground state.", "The crystal's relaxation began in space group R3 with 36 atoms in the primitive cell, and didn't keep that symmetry.", "The magnetic order is undecided, since the lowest states are too close to rank with confidence."], "on_the_method": {"known_error": "We have no test on magnets or on bands as narrow as its holes', whose masses depend strongly on the functional and the U, and whose real carriers often hop as small polarons."}}, "run_times": {"this_property": ["r²SCAN+U single point with band energies, 5 runs (36 atoms, 120 k-points, spin-polarised): from 2.2 min (bands at 63 k-points) to 5.8 min (bands at 320 k-points) on 16 vCPUs (AMD EPYC), summing to 23 min.", "BoltzTraP2, band interpolation and Boltzmann transport (36 atoms, 4 bands, 580 irreducible k-points): 5 s on 4 vCPUs (AMD EPYC).", "Together these used 6.1 vCPU-hours."]}}